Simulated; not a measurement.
{"formula": "Na4CrRh3S8", "space_group": "R-3m", "property": "relaxed structure and formation energy", "method": {"name": "r²SCAN", "program": "dft", "known_error": "On compounds other than oxides and halides in our tests, it missed measured formation enthalpies by 0.06 eV per atom and volumes by 1.6% on average. Its competing phases and elements may have used any of our builds. Put on one zero, their energies agreed within 0.13 meV per atom in nine of ten, but about one magnetic run in fifty ended in another state."}, "notes": ["A learned potential took the relaxation's first steps, and DFT finished it. No distortion of lower symmetry was looked for, except any that an order of spins or orbitals brings, so the crystal may be unstable against one.", "The hull is built from a list of measured and predicted phases of these elements, in the same method. Most of those were relaxed by a learned potential and then loosely by DFT, which in a few left the potential's cell as it was.", "In our tests the cohesive energies of 22 transition metals missed by 0.4 eV per atom on average, and a compound carries its elements' errors in proportion.", "A label such as Na1 counts that element's sites, in the structure's order.", "Our list of phases has no other structure of this formula, so none was compared.", "r²SCAN can choose the wrong magnetic order, or give one to a crystal that really has none."], "caution": "Some of these results are doubtful; see the notes after them.", "values": {"formation_energy_eV_per_atom": -1.008, "energy_above_hull_meV_per_atom": 15, "cohesive_energy_eV_per_atom": 3.99, "band_gap_eV": 1.21, "density_g_per_cm3": 4.16, "volume_Å3_per_atom": 17.7, "magnetic_order": "antiferromagnetic", "kind_of_order_is_decided_in_this_method": true, "net_moment_μB_per_formula_unit": 0.0, "dimensions_of_bonding": 3, "is_polar": false, "nearest_neighbours_Å": {"Rh–S": 2.39, "Cr–S": 2.43, "Na–S": 2.82}, "neighbours": {"Na1": "6 S at 2.82 Å [NaS₆ octahedron, angles 78 to 102°]", "Na2": "6 S (4 at 2.84 and 2 at 2.86 Å) [NaS₆ octahedron, angles 78 to 102°]", "Cr": "6 S at 2.43 Å [CrS₆ octahedron, angles 84 to 96°]", "Rh": "6 S (2 at 2.39 and 4 at 2.41 Å) [RhS₆ octahedron, angles 83 to 97°]", "S1": "3 Rh at 2.39 Å and 3 Na at 2.86 Å", "S2": "2 Rh at 2.41 Å, 1 Cr at 2.43 Å and 3 Na (1 at 2.82 and 2 at 2.84 Å)"}, "shortest_distances_of_other_pairs_Å": {"Na–Na": 3.59, "Cr–Rh": 3.59, "Rh–Rh": 3.59, "Na–Cr": 3.79, "Na–Rh": 3.79}, "lowest_mixture_of_other_formulas": [{"formula": "NaRhS2", "space_group": "P-3m1", "share_of_atoms": 0.75, "formation_energy_eV_per_atom": -0.941, "structure_is_from": "Alexandria"}, {"formula": "NaCrS2", "space_group": "R-3m", "share_of_atoms": 0.25, "formation_energy_eV_per_atom": -1.269, "structure_is_from": "the Materials Project"}], "energy_above_that_mixture_meV_per_atom": 15}, "structure": {"cell": {"a": 7.182, "c": 19.017}, "sites": [["Na", "3a", 0, 0, 0], ["Na", "9e", 0.5, 0, 0], ["Cr", "3b", 0, 0, 0.5], ["Rh", "9d", 0.5, 0, 0.5], ["S", "6c", 0, 0, 0.2296], ["S", "18h", 0.1655, 0.8345, 0.1013]], "relaxed_in": "r²SCAN", "before_relaxation": {"source": "a calculated one from the Alexandria database", "space_group": "R-3m", "cell": {"a": 7.245, "c": 19.038}, "sites": [["Na", "3a", 0, 0, 0], ["Na", "9e", 0.5, 0, 0], ["Cr", "3b", 0, 0, 0.5], ["Rh", "9d", 0.5, 0, 0.5], ["S", "6c", 0, 0, 0.2288], ["S", "18h", 0.1661, 0.8339, 0.1021]]}}, "notes_on_the_results": {"notes": ["Through its 6 S, Na1 shares edges with 6 Na and 6 Rh, and corners with 6 Cr. Through its 6 S, Na2 shares edges with 6 Na, 2 Cr and 4 Rh, and corners with 6 Rh. Through its 6 S, Cr shares edges with 6 Na and 6 Rh, and corners with 6 Na. Through its 6 S, Rh shares edges with 6 Na, 2 Cr and 4 Rh, and corners with 6 Na.", "The formation energy is relative to bcc Na, antiferromagnetic bcc Cr, fcc Rh and orthorhombic S₈.", "A non-collinear magnetic order, of which none was calculated, is likely to be lower.", "Whether the band gap is direct is left open, since the calculated cell, of 32 atoms, is nearly 8 copies of a smaller one, whose bands it folds together.", "Without a U, the gap in r²SCAN of a compound with moments on an open d shell can be several times too narrow."]}, "run_times": {"relaxation_and_ground_state": ["The learned potential PET-OMat, first guess at the structure, which DFT may not use (16 atoms): 10 s on 4 vCPUs (AMD EPYC).", "r²SCAN single point, 6 runs: from 7 s (16 atoms, 25 k-points, light settings) to 53 s (32 atoms, 16 k-points, spin-polarised, light settings) on 4 vCPUs (Intel Xeon), summing to 2.4 min.", "r²SCAN single point, 5 runs (spin-polarised): from 9 s (32 atoms, 18 k-points, light settings) to 45 s (32 atoms, 100 k-points) on 16 vCPUs (Intel Xeon), summing to 90 s.", "r²SCAN relaxation (16 atoms, 50 k-points, spin-polarised, 6 steps): 8 s on 16 vCPUs (Intel Xeon).", "r²SCAN single point with band energies, 3 runs (32 atoms, 100 k-points, spin-polarised): from 73 s (bands at 58 k-points) to 2.1 min (bands at 61 k-points) on 16 vCPUs (Intel Xeon), summing to 4.7 min.", "Together these used 1.8 vCPU-hours."]}}